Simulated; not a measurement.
{"formula": "Ba2Rh2Sn", "space_group": "C2/c", "property": "orbital make-up of the electronic states", "method": {"name": "r²SCAN, with Löwdin's projections of the states", "program": "our DFT code", "known_error": "In our tests on 61 crystals, our DFT code and VASP agreed within 0.05 eV on a centre and 1 point on a share nine times in ten, but another choice of orbitals often changes a share by 10 to 60% of itself, and typically moves a centre by 0.1 eV, or by 0.3 for an early metal's d and 0.7 for a metal's p."}, "notes": ["Our DFT code projects the states on free atoms' orbitals, made orthogonal by Löwdin's method, and our own script averages over energy, so counts and shares are approximate.", "A shell's centre is the mean energy of the middle 80% of its filled states, over all its element's atoms, and its marks are the means around their 10% and 90% points. Its count includes its share of the bonds, so a formally empty shell has one too.", "Energies are from the Fermi level, and states are counted down to −12 eV, or −17 for Ba 5p, Sn 5s and Sn 5p. A shell may have gaps between its marks, so its centre is a mean and needn't be a level. Weight in a distant band can pull a mark far out, and the centre too.", "Densities of states are of both spins, and are converged to about 5%, except beside narrow peaks and in dips. Those at the Fermi level are averaged over about 0.1 eV, so beside a steep edge they take in its tail.", "The rest of the states lies in shells that aren't named, such as most elements' outer s, or in no orbital, as between the atoms. Most metals' empty p shells aren't projected on, so their neighbours' counts and shares take in part of that weight.", "The empty d shell of Ba is projected on for the shares, and not for the counts.", "The d shell of Ba is wide enough to take in part of the neighbours' states, so its weight at the Fermi level can be too high.", "These states are calculated without spin–orbit coupling, which would split Ba 5p and Sn 5p."], "structure": {"cell": {"a": 10.45, "b": 6.409, "c": 8.149, "beta": 102.12}, "sites": [["Ba", "8f", 0.1451, 0.1336, 0.1435], ["Rh", "8f", 0.1394, 0.3593, 0.5013], ["Sn", "4e", 0, 0.6017, 0.25]], "relaxed_in": "r²SCAN", "starting_structure": "a calculated one from the Open Quantum Materials Database"}, "values": {"filled_shells": {"Ba 5p": {"electrons_per_atom": 5.9, "centre_eV": -13.54, "lower_mark_eV": -14.0, "upper_mark_eV": -13.0}, "Rh 4d": {"electrons_per_atom": 8.7, "centre_eV": -1.76, "lower_mark_eV": -3.0, "upper_mark_eV": -0.8}, "Sn 5s": {"electrons_per_atom": 1.6, "centre_eV": -7.45, "lower_mark_eV": -7.8, "upper_mark_eV": -4.0}, "Sn 5p": {"electrons_per_atom": 3.1, "centre_eV": -2.45, "lower_mark_eV": -4.5, "upper_mark_eV": -0.4}}, "states_at_the_fermi_level_per_eV_per_atom": 0.59, "mean_states_per_eV_per_atom_in_ranges_from_the_fermi_level": {"−1.5 to 0 eV": 1.22, "−0.3 to 0 eV": 0.67, "0 to 0.3 eV": 0.56, "0 to 1.5 eV": 0.55}, "shares_at_the_fermi_level_percent": {"Rh 4d": 40, "Ba 5d": 23, "Sn 5p": 22, "Sn 5s": 2, "the rest": 13}, "states_at_the_fermi_level_per_eV_per_atom_of_its_element": {"Ba 5d": 0.34, "Rh 4d": 0.58, "Sn 5s": 0.049, "Sn 5p": 0.65}}, "ground_state": {"method": "r²SCAN", "program": "our DFT code", "energy_above_hull_meV_per_atom": 0, "magnetic_order": "none"}, "notes_on_the_results": {"notes": ["Within 1.5 eV of the Fermi level the density of states, per eV and atom and averaged over about 0.1 eV, is highest (2.86) at −1.45 eV. It stays above half of that from −2.28 to −1.12 eV, which reaches beyond those 1.5 eV. Within 1.5 eV of the Fermi level it is lowest (0.16) at +0.45 eV."]}, "run_times": {"this_property": ["Our DFT code, r²SCAN single point with density of states, 2 runs (10 atoms, 245 k-points, 1,296-point k-mesh for the density of states): 52 to 55 s each on 16 vCPUs (AMD EPYC).", "Of these, the runs added for the analysis of the shells (methods run: r²SCAN) used 14 vCPU-minutes.", "Of these, the runs added for the analysis of the Fermi level (methods run: r²SCAN) used 15 vCPU-minutes.", "A calculation may also rest on runs that weren't added for it."]}}